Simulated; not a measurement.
{"formula": "Ba2ZnSc(BO3)3", "space_group": "P-1", "property": "band gap under pressure", "method": {"name": "r²SCAN, from cells of slightly less and more volume with the shape and atoms relaxed, at 0 K", "program": "dft", "known_error": "In our tests of r²SCAN on nine mostly stiff crystals without moments, the gap's dE/d ln V was on average 1.0 eV from the measured one and its dE/dP 7 meV per GPa, though a soft crystal's error per GPa can be many times that."}, "notes": ["The remaining notes are on the crystal's structure and ground state.", "The gap in r²SCAN is typically 20 to 30% too narrow, by our tests."], "structure": {"cell": {"a": 6.434, "b": 8.354, "c": 9.123, "alpha": 112.25, "beta": 103.51, "gamma": 102.35}, "sites": [["Ba", "2i", 0.0511, 0.3689, 0.2645], ["Ba", "2i", 0.2411, 0.9076, 0.2971], ["Zn", "2i", 0.4047, 0.2171, 0.0263], ["Sc", "2i", 0.3172, 0.3277, 0.6549], ["B", "2i", 0.1672, 0.9683, 0.6762], ["B", "2i", 0.2763, 0.521, 0.9852], ["B", "2i", 0.4477, 0.6885, 0.62], ["O", "2i", 0.0137, 0.1767, 0.4548], ["O", "2i", 0.1426, 0.3802, 0.8277], ["O", "2i", 0.1705, 0.0058, 0.8376], ["O", "2i", 0.2776, 0.548, 0.6088], ["O", "2i", 0.3091, 0.6998, 0.0104], ["O", "2i", 0.3273, 0.0759, 0.6454], ["O", "2i", 0.3716, 0.4823, 0.1155], ["O", "2i", 0.3857, 0.1902, 0.2266], ["O", "2i", 0.4559, 0.7055, 0.4767]], "relaxed_in": "r²SCAN", "starting_structure": "a calculated one from the Open Quantum Materials Database"}, "values": {"gap_slope_with_pressure_meV_per_GPa": 59.6, "gap_slope_with_log_volume_eV": -4.51, "least_direct_gap_slope_with_log_volume_eV": -4.32, "hydrostatic_bulk_modulus_GPa": 75.7}, "ground_state": {"method": "r²SCAN", "program": "dft", "energy_above_hull_meV_per_atom": 0, "band_gap_eV": 4.8, "magnetic_order": "none"}, "notes_on_the_results": {"notes": ["With 2% less and more volume (steps of 0.02 in ln V), and the shape and atoms relaxed, the pressure changes by +1.59 and −1.44 GPa, which is a bulk modulus of 75.7 GPa. Each 1% of volume changes a by 0.38%, b by 0.49% and c by 0.28%, and the angles too.", "The r²SCAN gap changes by +90 meV when squeezed and by −91 meV when stretched, so dE/d ln V is −4.51 eV and dE/dP is 59.6 meV per GPa.", "The least direct gap changes by +87 meV when squeezed and by −86 meV when stretched, so its dE/d ln V is −4.32 eV and its dE/dP is 57.0 meV per GPa."]}, "run_times": {"this_property": ["r²SCAN relaxation in a fixed cell, 9 runs (32 atoms, 96 k-points): from 37 s to 2.8 min (both of those: 6 steps) on 16 vCPUs, summing to 17 min.", "r²SCAN single point with band energies, 3 runs (32 atoms, 36 k-points): from 14 s to 52 s (both of those: bands at 76 k-points) on 16 vCPUs, summing to 1.9 min.", "Together these used 5.1 vCPU-hours."]}}